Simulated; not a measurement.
{"title": "H* → H(g), at a surface Al atom on AlAs(110)", "sort": "desorption of a radical", "process": "epitaxy on AlAs from the vapour, or its doping, pretreatment or contamination", "equation": "H* → H(g)", "surface": "AlAs(110): unreconstructed, and the face of cleavage rather than the usual one of growth. It is clean but for the reacting site. The site is two bonded surface atoms (Al and As), of which the first bears H and the second nothing. The step takes place at the first of those two atoms. In the equation, * marks a group on the surface.", "series": [{"series": "desorption of a radical, as the crystal changes (reaction: H* → H(g); face: (110); cover of the other sites: none; other atom's group: nothing)", "what_changes": "the crystal", "here": "AlAs, at a surface Al atom"}, {"series": "desorption of a radical, as the reaction changes (crystal: AlAs; face: (110); cover of the other sites: none; other atom's group: nothing; at a surface Al atom)", "what_changes": "the reaction", "here": "H* → H(g)"}, {"series": "desorption of a radical, as the face changes (reaction: H* → H(g); crystal: AlAs; cover of the other sites: none; other atom's group: nothing)", "what_changes": "the face", "here": "(110), at a surface Al atom"}], "method": {"slab": "The slab has 5 atomic layers, and was built at the bulk's r²SCAN+rVV10 lattice constants. Its lowest layer is held, as is the underside's ending of H. The top's reconstruction and cover were chosen, and weren't tested against others. For this record DFT relaxed all but the 24 held atoms of the slab's 73 (Al₃₀As₃₀H₁₃), in a periodic cell of 12.02 by 11.33 Å at 90° (1.36 nm²) that is 22.5 Å high.", "dft": "Plane-wave PAW DFT in our DFT code, with a cutoff of 510 eV (around which the plane waves fade out), a 2×2 mesh of k-points shifted from Γ by 0.5 and 0.5 of a step, Gaussian smearing of 0.02 eV and a dipole correction. Each gas is one molecule in a box, at the same cutoff. Structures were converged on r²SCAN+rVV10's own forces, to 0.03 eV/Å unless a doubt says otherwise, by our optimiser, in which a learned potential only chooses the next point. Each energy is then a single point with a search for lower electronic states, magnetic ones included. The values in HSE06-D3(BJ), rev-vdW-DF2, RPBE and ωB97M-V are such single points on r²SCAN+rVV10's structures, and not those methods' own minima or saddles. RPBE has no dispersion term, so can put a state that dispersion binds, as it does a large adsorbed molecule, far too high.", "search": "Where a state's sites or forms were searched, that was done with the potential PET-MAD (PET-MAD-S 1.6, learned from r²SCAN without spin), with D3(BJ) added. DFT relaxed the lowest few, and its lowest is given, passing over any that were seen to have split or swapped atoms. A lower form may exist.", "warnings": "The optimiser's points go through the program's interface for dynamics, which can warn of a trajectory's energy whenever the search jumps to an unrelated structure. A real change of electronic state at a given structure shows against its single point, and is then listed as a doubt."}, "known_errors": ["Too few measurements were found to check this sort of step. Against the measured barrier to methyl's desorption from GaAs(001), whose face and coverage needn't be ours, r²SCAN+rVV10 was 0.37 eV too low (19% of its size). On the same structures the error was 0.26 eV (13%) in HSE06-D3(BJ), 0.36 eV (18%) in rev-vdW-DF2, 0.74 eV (38%) in RPBE.", "On our structures, mostly of non-metals, VASP's single points repeated 133 of r²SCAN+rVV10's barriers to 0.008 eV on average (1% of their mean size), and 159 reaction energies to 0.012 eV (1%). A finer k-mesh moved such values by under 0.01 eV on average (under 1%), and by 0.17 eV at most.", "Energies are electronic ones, extrapolated to no smearing, with no zero-point, thermal or entropy terms and no spin–orbit coupling. They hold for this slab and coverage, and the slab's size wasn't varied for this case."], "values": [{"quantity": "desorption energy", "definition": "The energy that it takes to break the Al–H bond and carry the radical to the gas, with the surface relaxed before and after. No path between the two was calculated.", "eV": {"r²SCAN+rVV10": 1.65, "HSE06-D3(BJ)": 1.54, "rev-vdW-DF2": 1.72, "RPBE": 1.49}, "agreement": "The slab's 3 methods with dispersion agree on the sign, and span 0.18 eV, or 11% of r²SCAN+rVV10's value. RPBE, without dispersion, has the same sign as r²SCAN+rVV10."}], "states": {"about": "All of these are r²SCAN+rVV10's, unless a key names another method. An atom's number is its place in the cell, and a bonded neighbour is any atom within about 1.3 times the sum of the covalent radii, which at a saddle can be a mere contact. Atoms' moments are Hirshfeld's. A slab's gap and edges are those of the whole thin slab at its k-points, surface states and underside included, so they aren't the material's own. Those points omit Γ, so they can overstate even the slab's gap, and serve only to compare states. The dipole is the whole cell's, and is positive where its positive end is on top.", "each": [{"state": "the surface before", "formula": "Al₃₀As₃₀H₁₃", "forms_relaxed_by_dft": 2, "bonded_neighbours_Å": {"Al8": "H73 1.58, As4 2.45, As20 2.49, As5 2.53", "H73": "Al8 1.58"}, "bader_charges_e": {"Al8": 2.14, "H73": -0.73}, "moments_muB": {"cell": 1.0, "As5": 0.64}, "gap_eV": {"r²SCAN+rVV10": 0.78, "HSE06-D3(BJ)": 1.22}, "band_edges_from_the_vacuum_eV": {"r²SCAN+rVV10": {"highest_filled": -5.84, "lowest_empty": -5.06}, "HSE06-D3(BJ)": {"highest_filled": -6.03, "lowest_empty": -4.81}}, "dipole_e_Å": -0.01, "positions_Å": "As4 1.98 3.99 15.54; As5 5.95 4.34 15.12; Al8 3.79 5.63 15.41; As20 4.01 6.97 13.33; H73 3.93 6.55 16.70"}, {"state": "the surface after", "formula": "Al₃₀As₃₀H₁₂", "forms_relaxed_by_dft": 2, "bonded_neighbours_Å": {"Al8": "As5 2.41, As20 2.41, As4 2.41"}, "bader_charges_e": {"Al8": 1.97}, "gap_eV": {"r²SCAN+rVV10": 1.86, "HSE06-D3(BJ)": 2.21}, "band_edges_from_the_vacuum_eV": {"r²SCAN+rVV10": {"highest_filled": -5.81, "lowest_empty": -3.95}, "HSE06-D3(BJ)": {"highest_filled": -6.01, "lowest_empty": -3.8}}, "dipole_e_Å": 0.06, "positions_Å": "As4 2.01 4.01 15.51; As5 6.01 4.01 15.51; Al8 4.01 5.18 14.85; As20 4.01 7.03 13.29"}, {"state": "H in the gas", "formula": "H", "bonded_neighbours_Å": {"H1": "none"}, "bader_charges_e": {"H1": 0.0}, "moments_muB": {"molecule": 1.0, "H1": 1.0}}]}, "run_times": ["relaxations with the learned potential PET-MAD and D3(BJ), 2 runs (72 to 73 atoms): 16 to 23 s each on 8 vCPUs (AMD EPYC).", "r²SCAN+rVV10 relaxation in our DFT code, with the learned potential PET-MAD choosing the steps, 4 runs (72 to 73 atoms): 88 to 582 s each on 16 vCPUs (Intel Xeon 6975P-C, Intel Xeon Platinum 8259CL).", "r²SCAN+rVV10 single point in our DFT code, with a search for lower electronic states, 4 runs (72 to 73 atoms): 79 to 247 s each on 16 vCPUs (AMD EPYC, Intel Xeon).", "rev-vdW-DF2 single point in our DFT code, with a search for lower electronic states, 2 runs (72 to 73 atoms): 78 to 88 s each on 16 vCPUs (AMD EPYC).", "RPBE single point in our DFT code, with a search for lower electronic states, 2 runs (72 to 73 atoms): 67 to 158 s each on 16 vCPUs (Intel Xeon).", "HSE06-D3(BJ) single point in our DFT code, with a search for lower electronic states, 2 runs (72 to 73 atoms): 359 to 510 s each on 16 vCPUs (AMD EPYC).", "ωB97M-V single point in our DFT code, with a search for lower electronic states (72 atoms): 3,681 s on 16 vCPUs (Intel Xeon).", "r²SCAN+rVV10 relaxation of a molecule in our DFT code, with the learned potential PET-MAD choosing the steps (1 atoms): 35 s on 8 vCPUs (AMD EPYC).", "r²SCAN+rVV10 single point of a molecule in our DFT code, with a search for lower electronic states (1 atoms): 34 s on 8 vCPUs (AMD EPYC).", "rev-vdW-DF2 single point of a molecule in our DFT code, with a search for lower electronic states (1 atoms): 10 s on 8 vCPUs (AMD EPYC).", "RPBE single point of a molecule in our DFT code, with a search for lower electronic states (1 atoms): 7 s on 8 vCPUs (AMD EPYC).", "HSE06-D3(BJ) single point of a molecule in our DFT code, with a search for lower electronic states (1 atoms): 8 s on 8 vCPUs (AMD EPYC).", "ωB97M-V single point of a molecule in our DFT code, with a search for lower electronic states (1 atoms): 18 s on 8 vCPUs (AMD EPYC)."]}